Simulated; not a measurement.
{"formula": "GeVO4", "space_group": "I-4", "property": "magnetic ground state among collinear orders", "method": {"name": "r²SCAN+U (U = 1 eV on V)", "program": "dft", "known_error": "On oxides and halides with a U in our tests, it told rightly whether a magnet has a net moment or is an antiferromagnet in 158 of 184, missed measured ordered moments by 0.3 μB on average, and gave an order to 10 of 11 that really have none. Its competing phases and elements may have used one too. Put on one zero, their energies agreed within 0.13 meV per atom in nine of ten, but about one magnetic run in fifty ended in another state."}, "notes": ["The moments are spins alone, and a site's is that within a sphere whose radius is about 0.4 of its atom's shortest bond.", "A U can give moments to a compound with one d electron that really has none, as it does the metal SrVO₃, and VO₂, whose ions really pair."], "caution": "Some of these results are doubtful; see the notes after them.", "values": {"magnetic_order": "ferromagnetic", "kind_of_order_is_decided_in_this_method": false, "net_moment_μB_per_formula_unit": 1.0, "magnetisation_T": 0.11, "site_moments_μB": {"V": 0.75}, "list_of_orders": [{"order": "parallel spins", "energy_meV_per_magnetic_atom": 0}, {"order": "spins opposed in all of the V–V pairs at 5.12 Å and half at 5.45 Å", "energy_meV_per_magnetic_atom": 0.2}, {"order": "spins opposed in half of the V–V pairs at 5.12 Å and half at 5.45 Å", "energy_meV_per_magnetic_atom": 0.4}, {"order": "spins opposed in none of the V–V pairs at 5.12 Å and all at 5.45 Å", "energy_meV_per_magnetic_atom": 1.0}]}, "structure": {"cell": {"a": 5.123, "c": 8.148}, "sites": [["Ge", "2a", 0, 0, 0], ["V", "2c", 0, 0.5, 0.25], ["O", "8g", 0.1291, 0.2517, 0.1201]], "relaxed_in": "r²SCAN+U (U = 1 eV on V)", "starting_structure": "a calculated one from the Alexandria database"}, "ground_state": {"method": "r²SCAN+U", "program": "dft", "energy_above_hull_meV_per_atom": 154}, "notes_on_the_results": {"notes": ["By their coarse meshes of k-points, the list's energies can be several meV off.", "Another structure of this formula, one built by analogy in space group Cmmm, lies 148 meV per atom below the crystal.", "The magnetic order is undecided, since the lowest states are too close to rank with confidence. One of them has opposed spins and no net moment, and the values are for another.", "This is the lowest state found from five collinear starts. The list's distances and energies, per V, are from rougher runs with fewer k-points, on the structure relaxed from parallel spins. With the full k-points, and relaxed only where that promised a gain, the best other state lies 0.2 meV per V higher. The gap depends on the order: in r²SCAN+U and on the same k-points, another state, with opposed spins and no net moment, has a gap that is 0.16 eV wider. The list leaves out the state without moments, which lies at +705.", "The electrons with a U may settle in several states, and this is the lowest that a search found in this cell."]}}